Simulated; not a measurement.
{"title": "Bi dissolved in Mo₂C", "series": ["Bi in conducting carbides, on a metal's site", "Bi in conducting carbides, on a non-metal's site", "Guests in Mo₂C, on the C site", "Guests in Mo₂C, on the Mo site"], "method": "Plane-wave PAW DFT in our DFT code, in a neutral periodic cell of the ideal crystal, of fixed size, at 0 K, with no zero-point energy or spin–orbit coupling. The learned potentials PET-MAD-S 1.6 and PET-OMat-S 1.0 proposed starting structures, and give none of the values. r²SCAN relaxed them with quicker settings: a 2×2×2 k-mesh, a smearing of 0.2 eV, coarser grids, larger cores for a host's late metals, and plane waves that fade out around 390 eV. r²SCAN's energies are single points at those structures, on a 6×6×5 mesh (interpolated from a coarser one) with that cutoff at 450 eV and a search for lower electronic and magnetic states, and are extrapolated from a smearing of 0.1 eV to none. PBEsol, RPBE and optB86b-vdW gave single points on the coarse mesh, with spin only where r²SCAN has moments and with those structures stretched to each one's own lattice, and take r²SCAN's correction for the mesh.", "definitions": "A solution energy is that of putting one guest atom in the crystal, and is positive where that costs energy. The guest comes from rhombohedral Bi. A removed host atom goes to a reservoir at either of two limits. Each is where the host meets that pure element (body-centred cubic Mo; diamond) or, if that comes first, where the other element's vacancies cost nothing. Each method has its own limits, which are named as in r²SCAN. These are outer bounds, which ignore antisites, the host's other compounds and any that the guest would form. A relaxation volume is by how much the defect would swell the crystal at a fixed shape (which the bulk modulus also assumes), from the cell's pressure. The strain energy is roughly what that swelling would take off the solution energy, and hasn't been taken off. A route's highest saddle includes the making of any vacancy, and so is its activation energy in equilibrium, along its easiest direction. Routes and sites that aren't listed aren't compared, and may be lower.", "known_errors": "These solution energies haven't been checked against measurements. In compounds, activation energies were on average 51% off the measured ones, and 9 of 10 were too high. That misses our mark for the values. In tests, a final mesh 1.6 times as dense moved 9 solution energies by 0.03 eV on average (0.9% of their size, and 0.06 eV at most). Cells of twice the size moved 15 solution energies by 0.05 eV on average (1.4% of their size, and 0.19 eV at most). VASP in our DFT code's place moved 9 solution energies by 0.01 eV on average (0.3% of their size, and 0.03 eV at most).", "doubts": ["Some of these results are doubtful; see the notes after them."], "host": {"name": "Mo₂C", "structure": "anti-α-PbO₂ type", "space_group": "Pbcn (60)", "r²SCAN lattice constants, Å": [4.725, 6.052, 5.209], "r²SCAN bulk modulus, GPa": 308, "supercell": "144 sites, at least 12.05 Å from their images", "formation energy, eV per atom": {"r²SCAN": -0.17, "PBEsol": -0.2, "RPBE": -0.18, "optB86b-vdW": -0.19}, "r²SCAN mean Bader charges, e": {"Mo": 0.8, "C": -1.61}, "r²SCAN chemical potentials, in eV from the pure elements'": {"Mo-rich": {"Mo": 0.0, "C": -0.51}, "C-rich": {"Mo": -0.25, "C": 0.0}}}, "sites": {"on the Mo site": {"solution energy, eV": {"against pure Mo": {"r²SCAN": 5.42, "PBEsol": 5.27, "RPBE": 5.28, "optB86b-vdW": 5.22}, "Mo-rich": {"r²SCAN": 5.42, "PBEsol": 5.27, "RPBE": 5.28, "optB86b-vdW": 5.22}, "C-rich": {"r²SCAN": 5.17, "PBEsol": 4.96, "RPBE": 5.0, "optB86b-vdW": 4.95}}, "agreement": "r²SCAN, PBEsol, RPBE and optB86b-vdW put its value against pure Mo from 5.22 to 5.42 eV, a spread of 4% of r²SCAN's value.", "in r²SCAN": {"guest's nearest atoms' distances, Å": {"C": [2.35, 2.4, 2.41], "Mo": [2.84, 2.9, 2.96, 3.05]}, "guest's Bader charge, e": 0.47, "guest's Bader volume, Å³": 18.5, "guest's moment, μB": 0.0, "relaxation volume, Å³": 9.6, "those distances in the perfect crystal, Å": {"C": [2.1, 2.1, 2.13]}, "guest's distance from the site, Å": 0.13, "largest move of a host atom, Å": 0.31, "strain energy of the fixed cell, eV": 0.05, "atoms around the guest (x y z from it, Å)": "C 1.23 -1.73 -0.99; C -1.48 1.66 -0.91; C -1.47 0.02 1.91; Mo 2.23 1.53 0.86; Mo 2.26 -0.04 -1.82; Mo 2.33 -1.64 0.81; Mo -2.49 -1.50 0.89; Mo -0.20 1.56 -2.62; Mo -0.17 1.49 2.67; Mo -0.10 -3.07 -0.02; Mo -0.11 -1.58 -2.64; Mo -0.23 -1.57 2.68; Mo -0.22 3.11 0.02; Mo -2.58 0.10 -1.76; Mo -2.57 1.54 0.90"}}, "on the C site": {"solution energy, eV": {"against pure C": {"r²SCAN": 8.93, "PBEsol": 8.95, "RPBE": 8.89, "optB86b-vdW": 8.77}, "Mo-rich": {"r²SCAN": 8.42, "PBEsol": 8.35, "RPBE": 8.34, "optB86b-vdW": 8.21}, "C-rich": {"r²SCAN": 8.93, "PBEsol": 8.95, "RPBE": 8.89, "optB86b-vdW": 8.77}}, "agreement": "r²SCAN, PBEsol, RPBE and optB86b-vdW put its value against pure C from 8.77 to 8.95 eV, a spread of 2% of r²SCAN's value.", "in r²SCAN": {"guest's nearest atoms' distances, Å": {"Mo": [2.52, 2.52, 2.62, 2.71, 2.73, 3.07, 3.08, 3.21, 3.24], "C": [2.81, 2.98, 3.22]}, "guest's Bader charge, e": -0.26, "guest's Bader volume, Å³": 19.9, "guest's moment, μB": 0.0, "relaxation volume, Å³": 21.7, "those distances in the perfect crystal, Å": {"Mo": [2.1, 2.1, 2.1, 2.1, 2.13, 2.13]}, "guest's distance from the site, Å": 1.03, "largest move of a host atom, Å": 1.38, "strain energy of the fixed cell, eV": 0.25, "atoms around the guest (x y z from it, Å)": "Mo 1.00 1.63 -1.64; Mo 0.38 -0.57 2.42; Mo 0.20 -2.48 -0.82; Mo -2.21 0.90 1.29; Mo -2.15 -0.53 -1.58; C -0.87 0.97 -2.49; C 1.58 2.52 0.28; Mo -1.98 -2.05 1.12; Mo 2.69 0.97 1.16; Mo 2.76 -0.59 -1.54; C -0.89 1.01 2.93; Mo 0.35 2.49 2.04; Mo 0.30 -0.59 -3.26; Mo -1.98 2.44 -1.45"}}}, "compared": {"Mo-rich": {"lowest of these sites": {"r²SCAN": "Mo site", "PBEsol": "Mo site", "RPBE": "Mo site", "optB86b-vdW": "Mo site"}, "each route's highest saddle over the guest on its lowest site, or in a pair with a vacancy where that lies lower, eV": {"by Mo vacancies": {"r²SCAN": 4.37, "PBEsol": 4.53, "RPBE": 4.24, "optB86b-vdW": 4.28}}, "such a pair's depth under the lowest site, with its vacancy paid for and with no clusters, eV": {"on Mo sites": {"r²SCAN": 0.32, "PBEsol": -0.15, "RPBE": 0.17, "optB86b-vdW": 0.0}}}, "C-rich": {"lowest of these sites": {"r²SCAN": "Mo site", "PBEsol": "Mo site", "RPBE": "Mo site", "optB86b-vdW": "Mo site"}, "each route's highest saddle over the guest on its lowest site, or in a pair with a vacancy where that lies lower, eV": {"by Mo vacancies": {"r²SCAN": 4.37, "PBEsol": 4.38, "RPBE": 4.24, "optB86b-vdW": 4.28}}, "such a pair's depth under the lowest site, with its vacancy paid for and with no clusters, eV": {"on Mo sites": {"r²SCAN": 0.57, "PBEsol": 0.16, "RPBE": 0.44, "optB86b-vdW": 0.28}}}}, "notes_on_the_results": {"doubts": ["The route by Mo vacancies has doubts, which its own record lists."]}, "run_times": ["r²SCAN relaxation of the perfect supercell, in our DFT code (144 atoms): 133 s on 16 vCPUs (AMD EPYC).", "r²SCAN single points at the full cutoff, on the fine mesh with a search for lower electronic states, and on the coarse mesh, in our DFT code (144 atoms): 696 s on 32 vCPUs (AMD EPYC).", "single points in PBEsol, RPBE, optB86b-vdW, in our DFT code (144 atoms): 395 s on 8 vCPUs (AMD EPYC).", "relaxations of a reference crystal or molecule in each functional, in our DFT code, 8 runs (1 to 12 atoms): 5 to 66 s each on 8 vCPUs (AMD EPYC, Intel Xeon).", "a search for single sites' forms with the learned potential PET-OMat-S 1.0, which only proposes structures, 2 runs (144 atoms): 52 to 102 s each on 4 vCPUs (Intel Xeon).", "r²SCAN relaxations of one site, in our DFT code, 2 runs (144 atoms): 216 to 518 s each on 8 vCPUs (AMD EPYC 9755).", "r²SCAN single points at the full cutoff, on the fine mesh with a search for lower electronic states, and on the coarse mesh, in our DFT code, 2 runs (144 atoms): 45 to 55 s each on one H100.", "single points in PBEsol, RPBE, optB86b-vdW, in our DFT code, 2 runs (144 atoms): 12 to 15 s each on one H100."]}